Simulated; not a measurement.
{"film": "amorphous InGaZnO₄ of low density (4.75 g/cm³)", "defect": "an oxygen vacancy", "method": "Plane-wave PAW DFT in VASP 6.6.1, with the potentials In_d, Ga_d_GW, Zn, O and H, at 450 eV, in a periodic amorphous cell of about 72 metal atoms, made self-consistent at the one k-point (¼, ¼, ¼). Each run begins with a rough one in PBEsol, which in a charged cell gives a BRMIX warning, as it starts from neutral atoms. Every run is a single point at a structure that r²SCAN relaxed in our DFT code, in a cell that a learned potential had quenched. A defect's structure is a minimum from a search about one site. It needn't be the lowest there, nor its charge the stable one. The cell has one defect for about 100 O, and a uniform background cancels any charge. Its O are matched to the perfect film's by the least movement, which also names any vacant site, and a distance from the defect is from the nearest of that site and its H. r²SCAN and LAK are meta-GGAs, and HSE06 is a screened hybrid. A shift is a core electron's binding energy, as XPS sees it, less its element's mean in the perfect cell. An initial-state shift has no hole, and is that of the depth of r²SCAN's 1s level, for the metals too. A shift with the hole comes from the cost in total energy of taking an electron from one atom's O 1s, In 3d, Ga 2p or Zn 2p shell and out of the cell, while the valence electrons relax, without spin, and the atoms and the other core electrons are held. That cost less the 1s level's depth is set against its mean over eight O, or two atoms of that metal, drawn at random from the perfect cell, and the difference is added to the initial-state shift. A defect's cell is aligned with the perfect one on the levels of the half of the atoms that lie furthest from the defect. The atoms described are any hydroxyl's O, the nearest metal to any H on metal and, where electrons are trapped, the nearby metal or pair of metals whose spheres gain most s electrons in r²SCAN. Beside an H, those must also match the metals that hold the electrons in our DFT code. If that leaves no O or no metal, the most changed one is added, which is that within 4 Å whose 1s level the defect moves most, up or down. In, Ga and Zn count as bonded to O within 2.65, 2.35 and 2.5 Å, and to H within 2.45, 2.2 and 2.25, and H to O within 1.3.", "film's_making": "The film is modelled by 8 cubic, periodic and stoichiometric cells of 168 atoms, with no surface and no hydrogen of their own. A learned potential cooled each from a melt, at 10 K/ps from 1,900 to 700 K, in a swollen box that it then released, which left it less dense, with wider voids. r²SCAN relaxed the cells to zero pressure, though a cube keeps a shear stress of about 1 GPa, and aged them: it put a vacancy (neutral, and +2) or a proton at each O, or a hydride beside each metal atom, relaxed, undid that and relaxed again, and kept any form that was over 0.04 eV lower with no O–O or metal–metal bond. A wider search can still find lower ones. A sputtered or ALD film isn't made so, and its structure may differ.", "known_errors": "An initial-state shift can have the wrong sign beside a defect: in our first 450 or so defects, r²SCAN's hole added 0.4 to 1.0 eV at a hydroxyl, and took 0.3 to 1.0 eV from a metal with trapped electrons, 0.2 ± 0.1 from a hydride's metal and 0.1 ± 0.2 from an O beside a vacancy. Beside a charged defect that was alone, with no free carriers, the shifts would be roughly 0.2 eV higher for each positive charge and lower for each negative one, which can be 100% of them, and that isn't added. The few drawn atoms leave the zero of the shifts with a hole unsure by about 0.04 eV, or 8% of a shift of 0.5 eV. In five defects' cells, a cutoff of 600 eV or four k-points moved r²SCAN's shifts by at most 0.01 eV, or 2% of their mean size. Between gases, such shifts were within about 5% of those of PySCF with all electrons, though each metal had only two or three gases. No larger cell was tried, and no second code has repeated a film.", "lab_check": "Against hydroxyls' measured O 1s shifts in eight crystalline hydroxides and oxyhydroxides, r²SCAN's were 14% (0.16 eV) off on average, mostly too small, which passes our bar of 25%. LAK's and HSE06's were 12% off. In amorphous InGaZnO₄, ZnGa₂O₄ and ZnAl₂O₄, seven separations of O 1s from a metal's line, less the same in that metal's own oxide, were 92% (0.23 eV) off in r²SCAN, which misses that bar, though the sources themselves scatter by 0.1 to 0.3 eV. The shifts of metal–metal bonds in GaSe and InSe had the right sign and were 33% too small, but are too few for a test. No shift at a vacancy or a hydride was checked.", "series": "XPS shifts: oxygen vacancies in amorphous InGaZnO₄ of low density (4.75 g/cm³)", "cell": {"name": "cell 8, site 141", "atoms_with_no_defect": "In24 Ga24 Zn24 O96", "side_Å": 13.98, "film's_density_g/cm³": 4.75}, "charge": "0", "metals_about_the_vacant_site_in_the_perfect_film": "In2Ga", "atoms_within_4_Å_of_the_defect_or_described_below,_by_their_numbers_in_this_cell,_xyz_in_Å": "the vacant site: 0.00 0.00 0.00; In 0: -0.63 -0.09 -1.32; Ga 35: -1.43 0.57 1.08; O 161: 1.91 1.81 0.32; O 159: 1.03 0.38 -2.48; O 107: 1.48 -0.12 2.49; Zn 67: 1.10 1.84 2.05; O 111: -1.81 -0.93 2.18; O 79: 0.86 -2.55 1.35; O 81: -0.82 1.93 2.20; In 3: 2.57 -1.29 1.08; O 105: -0.06 -2.06 -2.28; O 164: -3.02 1.28 0.46; O 127: 2.71 -1.59 -1.07; Ga 40: 1.64 -1.36 -2.60; O 140: -1.48 2.17 -2.11; O 163: -2.67 -0.27 -2.05; In 2: -0.03 -1.58 2.99; In 22: 2.37 1.80 -1.87; Ga 44: -3.03 1.49 -1.44", "about_this_form": ["The film doesn't go back once this defect is undone, so its changes include a lasting rearrangement."], "atoms": [{"line": "O 1s of atom 140", "is": "the most changed O within 4 Å", "neighbours_(and_how_many_O_each_metal_has)": "Ga at 1.82 Å (4 O), Zn at 1.88 Å (3 O), In at 2.54 Å (4 O)", "from_the_defect_Å": 3.37, "in_the_perfect_film": "Ga at 1.86 Å (4 O), Zn at 1.92 Å (3 O), In at 2.21 Å (5 O)", "moved_from_there_Å": 0.32, "initial-state_shift_in_r²SCAN_eV": -0.53, "of_which_the_change_from_the_perfect_film_eV": -0.8, "shift_with_the_hole_eV": {"r²SCAN": -0.52, "LAK": -0.48, "HSE06": -0.56}}, {"line": "In 3d of atom 0", "is": "a metal with a share of the trapped electrons", "neighbours": "O at 2.08, 2.17, 2.27 and 2.54 Å; nearest metal Ga at 2.61 Å", "from_the_defect_Å": 1.46, "in_the_perfect_film": "O at 2.03, 2.07, 2.10, 2.19 and 2.21 Å; nearest metal Ga at 2.85 Å", "moved_from_there_Å": 0.66, "s_electrons_gained_in_r²SCAN": 0.15, "initial-state_shift_in_r²SCAN_eV": 0.16, "of_which_the_change_from_the_perfect_film_eV": 0.13, "shift_with_the_hole_eV": {"r²SCAN": -0.28, "LAK": -0.24, "HSE06": -0.32}}, {"line": "Ga 2p of atom 35", "is": "a metal with a share of the trapped electrons", "neighbours": "O at 1.84, 1.87 and 1.90 Å; nearest metal In at 2.61 Å", "from_the_defect_Å": 1.88, "in_the_perfect_film": "O at 1.83, 1.83, 1.85 and 1.88 Å; nearest metal Zn at 2.99 Å", "moved_from_there_Å": 0.23, "s_electrons_gained_in_r²SCAN": 0.08, "initial-state_shift_in_r²SCAN_eV": -0.04, "of_which_the_change_from_the_perfect_film_eV": -0.04, "shift_with_the_hole_eV": {"r²SCAN": -0.52, "LAK": -0.53, "HSE06": -0.55}}], "other_atoms_within_4_Å": {"columns": "the atom (and its neighbours), its distance from the defect in Å, its initial-state shift in r²SCAN, and the change in that from the perfect film, in eV", "rows": ["O 161 (InGaZn, was GaZn2) 2.65 -0.37 -0.72", "O 159 (In2Ga) 2.71 -0.10 0.01", "O 107 (In3Zn) 2.90 -0.13 -0.18", "Zn 67 (4 O) 2.97 -0.47 0.10", "O 111 (InGaZn) 2.98 0.26 -0.26", "O 79 (In3) 3.01 -0.36 -0.07", "O 81 (Ga2Zn) 3.04 -0.11 -0.25", "In 3 (5 O, was 6 O) 3.07 -0.16 0.01", "O 105 (InGa2) 3.07 -0.15 -0.22", "O 164 (InGa2) 3.31 -0.28 -0.43", "O 127 (In2GaZn, was In2Ga) 3.32 -0.05 0.12", "Ga 40 (4 O) 3.36 -0.31 -0.09", "O 163 (In2Ga) 3.37 -0.07 -0.51", "In 2 (5 O) 3.38 -0.19 -0.23", "In 22 (5 O) 3.52 0.15 0.30", "Ga 44 (4 O) 3.67 -0.11 -0.48"]}, "initial-state_shifts_in_r²SCAN_of_the_cell's_95_O": {"mean_change_from_the_perfect_film_of_the_11_within_4_Å_eV": -0.3, "greatest_eV": {"here": 0.87, "at_the_same_sites_in_the_perfect_film": 0.72}, "number_over_+0.8_eV": {"here": 1, "at_the_same_sites_in_the_perfect_film": 0}}, "mean_seconds_for_one_hole_on_16_vCPUs,_with_the_last_two_starting_from_r²SCAN's_orbitals": {"the start in PBEsol": 343, "r²SCAN": 565, "LAK": 685, "HSE06": 3150}, "run_times": ["r²SCAN ground state, with core levels and field gradients, in VASP, 2 runs (167 to 168 atoms): 868 to 887 s each on 16 vCPUs (AMD EPYC, Intel Xeon).", "single points with a core hole in r²SCAN, then LAK, then HSE06, in VASP, 3 runs (167 atoms): 3,882 to 5,379 s each on 16 vCPUs (AMD EPYC, Intel Xeon).", "LAK ground state, with core levels and field gradients, in VASP (167 atoms): 1,235 s on 16 vCPUs (AMD EPYC).", "HSE06 ground state, with core levels and field gradients, in VASP (167 atoms): 3,258 s on 16 vCPUs (Intel Xeon)."]}